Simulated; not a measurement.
{"formula": "Sc2TaB6", "space_group": "P6/mmm", "property": "electric field gradients and quadrupole couplings", "method": {"name": "r²SCAN", "program": "dft", "known_error": "In our tests on 74 crystals, 83 quadrupole couplings of various elements lay typically 10% from the measured ones, and within 25% four times in five, though small ones can be far off."}, "notes": ["The gradients are for atoms at rest. Vzz is the tensor's principal value of largest size. A coupling is the size of eQVzz/h, for the isotope's tabulated quadrupole moment Q (Stone, IAEA, INDC(NDS)-0833, 2021).", "Spin–orbit coupling is left out, which can move the gradients at and beside Ta. In our tests it moved some heavy elements' by next to nothing, and Bi's in Bi₂Se₃ by over half."], "caution": "Some of these results are doubtful; see the notes after them.", "structure": {"cell": {"a": 5.385, "c": 3.422}, "sites": [["Sc", "2c", "1/3", "2/3", 0], ["Ta", "1a", 0, 0, 0], ["B", "6k", 0.3306, 0, 0.5]], "relaxed_in": "r²SCAN", "starting_structure": "a calculated one from the Alexandria database"}, "values": {"sites": {"Sc": {"Vzz_1e21_V_per_m2": 1.04, "asymmetry": 0.0, "isotope": "45Sc", "quadrupole_coupling_size_MHz": 5.53, "highest_NQR_line_MHz": 1.18}, "Ta": {"Vzz_1e21_V_per_m2": 15.7, "asymmetry": 0.0, "isotope": "181Ta", "quadrupole_coupling_size_MHz": 1207, "highest_NQR_line_MHz": 259}, "B": {"Vzz_1e21_V_per_m2": 0.33, "asymmetry": 0.87, "Vzz_axis": "along c", "isotope": "11B", "quadrupole_coupling_size_MHz": 0.326, "highest_NQR_line_MHz": 0.183}}}, "ground_state": {"method": "r²SCAN", "program": "dft", "energy_above_hull_meV_per_atom": 0, "magnetic_order": "none"}, "notes_on_the_results": {"notes": ["By Löwdin's projections, B's p orbital along the axis of Vzz holds 0.92 electrons, and the two across it 0.87 each on average. These counts move charge from anions to cations, so they compare only between sites with like neighbours, and to about 0.03 electron. In our tests an imbalance of under 0.2 electron followed the gradient poorly.", "At Sc and Ta, a coarser mesh of k-points may change the gradient by up to a quarter, or by 0.04 × 10²¹ V/m² where it is small.", "Where the asymmetry is near 1, Vzz's sign and axis say little."]}, "run_times": {"this_property": ["r²SCAN single point with electric field gradients (9 atoms, 5,400 k-points): 7 s on 16 vCPUs (AMD EPYC).", "r²SCAN single point with electric field gradients (9 atoms, 2,736 k-points): 12 s on 4 vCPUs (AMD EPYC).", "r²SCAN single point (9 atoms, 1,215 k-points): 9 s on 4 vCPUs (AMD EPYC).", "Together these used 3.3 vCPU-minutes."]}}